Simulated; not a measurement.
{"formula": "CsSb2", "space_group": "C2/m", "property": "relaxed structure and formation energy", "method": {"name": "r²SCAN+rVV10", "program": "dft"}, "notes": ["A learned potential took the relaxation's first steps, and DFT finished it. No distortion of lower symmetry was looked for, except any that an order of spins or orbitals brings, so the crystal may be unstable against one.", "The values with spin–orbit coupling rest on a further run, with no atom moved. All the others leave it out.", "The hull is built from a list of measured and predicted phases of these elements, in the same method. Most of those were relaxed by a learned potential and then loosely by DFT, which in a few left the potential's cell as it was.", "A label such as Sb1 counts that element's sites, in the structure's order.", "The formation energy is relative to bcc Cs and rhombohedral Sb."], "caution": "Some of these results are doubtful; see the notes after them.", "values": {"formation_energy_eV_per_atom": -0.411, "energy_above_hull_meV_per_atom": 39, "cohesive_energy_eV_per_atom": 2.53, "band_gap_eV": 0.15, "gap_is_direct": false, "least_direct_gap_eV": 0.43, "density_g_per_cm3": 5.25, "volume_Å3_per_atom": 39.7, "magnetic_order": "none", "formation_energy_with_spin_orbit_eV_per_atom": -0.413, "band_gap_with_spin_orbit_eV": 0.15, "least_direct_gap_with_spin_orbit_eV": 0.38, "dimensions_of_bonding": 3, "is_polar": false, "nearest_neighbours_Å": {"Sb–Sb": 2.91, "Cs–Sb": 3.81}, "neighbours": {"Cs": "10 Sb at 3.81 to 4.58 Å and 5 Cs (1 at 4.16, 2 at 4.26 and 2 at 4.71 Å) [1 more Sb at 5.09 Å]", "Sb1": "4 Sb (2 at 2.91 and 2 at 3.32 Å, the nearest two 94° apart) and 4 Cs (1 at 3.81, 1 at 3.85 and 2 at 4.04 Å)", "Sb2": "3 Sb (2 at 2.91 and 1 at 2.92 Å) and 4 Cs (2 at 3.85 and 2 at 4.18 Å) [1 more Sb at 4.09 Å]"}, "lowest_mixture_of_other_formulas": [{"formula": "Cs5Sb8", "space_group": "P2_1/c", "share_of_atoms": 0.867, "formation_energy_eV_per_atom": -0.5, "structure_is_from": "the Materials Project"}, {"formula": "Sb", "share_of_atoms": 0.133}], "energy_above_that_mixture_meV_per_atom": 22}, "structure": {"cell": {"a": 16.713, "b": 4.261, "c": 7.396, "beta": 115.26}, "sites": [["Cs", "4i", 0.1236, 0, 0.4956], ["Sb", "4i", 0.1893, 0, 0.0612], ["Sb", "4i", 0.4407, 0, 0.0991]], "relaxed_in": "r²SCAN+rVV10", "before_relaxation": {"source": "a calculated one from the Alexandria database", "space_group": "C2/m", "cell": {"a": 16.89, "b": 4.34, "c": 7.543, "beta": 115.42}, "sites": [["Cs", "4i", 0.1248, 0, 0.4942], ["Sb", "4i", 0.1895, 0, 0.0594], ["Sb", "4i", 0.441, 0, 0.0995]]}}, "notes_on_the_results": {"notes": ["With a gap as narrow as this crystal's, r²SCAN+rVV10 can put the wrong valley lowest, as it does in Ge.", "The crystal lies 39 meV per atom above another structure of this formula, one built by analogy with a form of RbSb₂, in space group C2/m too but with its atoms arranged differently. That structure has a formation energy of −0.450 eV per atom and 43.1 Å³ per atom, and is listed with 6 atoms in its primitive cell. On its own mesh of k-points, that structure's gap is 0.9 eV in r²SCAN+rVV10 (a full calculation, which looks between those k-points, may find it up to 1 eV narrower, or closed).", "No moments survive from a start with parallel spins.", "The band gap is indirect, from a point near k = (1, 0.08, 0) to a point near k = (0, 0.26, 0.02). The least direct gap lies at the zone-boundary point k = (1, 0, 0). Here k is in the reciprocal axes of the conventional cell.", "In r²SCAN+rVV10, a gap as narrow as this crystal's is often half the real one, or less."], "on_the_method": {"known_error": "On compounds with a large volume per atom in our tests, it missed measured formation enthalpies by 0.06 eV per atom and volumes by 1.7% on average. Its competing phases and elements may have used any of our builds. Put on one zero, their energies agreed within 0.13 meV per atom in nine of ten, but about one magnetic run in fifty ended in another state."}}, "run_times": {"relaxation_and_ground_state": ["The learned potential PET-MAD, first guess at the structure, which DFT may not use (6 atoms): 12 s on 4 vCPUs (AMD EPYC).", "r²SCAN+rVV10 single point, 4 runs (6 atoms, 48 k-points): from 8 s to 23 s (spin-polarised, light settings) on 4 vCPUs (Intel Xeon), summing to 57 s.", "r²SCAN+rVV10 relaxation, 2 runs (6 atoms): 10 s (80 k-points, 9 steps) and 23 s (160 k-points, 7 steps) on 16 vCPUs (Intel Xeon).", "r²SCAN+rVV10 single point with band energies, 3 runs (6 atoms, 120 k-points): from 8 s (bands at 67 k-points) to 10 s (bands at 140 k-points) on 16 vCPUs (Intel Xeon), summing to 27 s.", "r²SCAN+rVV10 single point with band energies, 2 runs (6 atoms, 120 k-points): 11 s (bands at 22 k-points) and 17 s (bands at 17 k-points) on 4 vCPUs (Intel Xeon).", "r²SCAN+rVV10+SOC single point with band energies (6 atoms, 48 k-points, bands at 12 k-points): 18 s on 16 vCPUs (Intel Xeon).", "Together these used 27 vCPU-minutes."]}}